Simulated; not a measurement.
{"formula": "TlC3H2Se", "space_group": "P-1", "property": "electronic permittivity and Born charges", "method": {"name": "HSE06 perturbation theory, with the ions held, on the structure from r²SCAN", "program": "dft", "known_error": "In our tests of HSE06 on 19 crystals without moments, the electronic permittivity was typically 2% from the measured one, and at worst 35% too low."}, "notes": ["The indices and the reflectance, at normal incidence, hold well below the gap and above the vibrations, and the polarisability is by Clausius and Mossotti's relation. A single permittivity is a mean over directions, and the single index and the reflectance follow from the mean electronic permittivity. The principal indices are listed lowest first, and the birefringence is their spread.", "Tensors have x along a and y in the plane of a and b, and a Born tensor is that of the atom at its site's listed position, with a row for each direction of the field. An element's sites are numbered in the structure's order.", "The structure's stability wasn't tested in HSE06.", "The values leave out spin–orbit coupling.", "The remaining notes are on the crystal's structure and ground state.", "The gap in r²SCAN is typically 20 to 30% too narrow, by our tests.", "With spin–orbit coupling a gap in r²SCAN is usually too narrow, so it needn't be nearer the real one than the gap without."], "caution": "Some of these results are doubtful; see the notes after them.", "structure": {"cell": {"a": 6.749, "b": 7.004, "c": 9.885, "alpha": 71.04, "beta": 86.13, "gamma": 88.98}, "sites": [["Tl", "2i", 0.0511, 0.1006, 0.1414], ["Tl", "2i", 0.4837, 0.4019, 0.852], ["C", "2i", 0.0201, 0.519, 0.3531], ["C", "2i", 0.1164, 0.3635, 0.5962], ["C", "2i", 0.1361, 0.3817, 0.4516], ["C", "2i", 0.3615, 0.8668, 0.5905], ["C", "2i", 0.3793, 0.8878, 0.4453], ["C", "2i", 0.4819, 0.9782, 0.6476], ["H", "2i", 0.2088, 0.2561, 0.67], ["H", "2i", 0.2518, 0.7623, 0.6594], ["H", "2i", 0.2423, 0.287, 0.4163], ["H", "2i", 0.2845, 0.7975, 0.4054], ["Se", "2i", 0.0479, 0.5431, 0.1538], ["Se", "2i", 0.4515, 0.9539, 0.8468]], "relaxed_in": "r²SCAN", "starting_structure": "a measured one from the Crystallography Open Database"}, "values": {"electronic_permittivity": 5.78, "refractive_index": 2.4, "principal_refractive_indices": [2.358, 2.364, 2.489], "birefringence": 0.132, "reflectance_below_the_gap": 0.17, "electronic_polarisability_Å3_per_formula_unit": 16.2, "electronic_permittivity_tensor": [[5.61, 0.06, 0.13], [0.06, 5.74, 0.26], [0.13, 0.26, 6.0]], "born_charges_e": [{"site": "Tl1", "mean": 1.97, "tensor": [[2.36, -0.11, 0.1], [-0.02, 2.32, -0.24], [0.12, -0.15, 1.24]]}, {"site": "Tl2", "mean": 1.92, "tensor": [[2.29, 0.19, 0.09], [0.11, 2.26, -0.29], [0.06, -0.25, 1.23]]}, {"site": "C1", "mean": 0.23, "tensor": [[-0.24, -0.02, -0.17], [-0.03, -0.37, 0.52], [-0.14, 0.58, 1.29]]}, {"site": "C2", "mean": -0.29, "tensor": [[-0.12, -0.03, 0.16], [-0.09, -0.19, -0.31], [-0.03, -0.06, -0.57]]}, {"site": "C3", "mean": -0.25, "tensor": [[-0.07, -0.09, -0.13], [-0.01, -0.07, -0.02], [0.09, -0.08, -0.63]]}, {"site": "C4", "mean": -0.28, "tensor": [[-0.08, 0.06, -0.17], [0.13, -0.18, -0.33], [0.03, -0.07, -0.58]]}, {"site": "C5", "mean": -0.25, "tensor": [[-0.1, 0.12, 0.15], [0.04, -0.08, -0.01], [-0.05, -0.07, -0.56]]}, {"site": "C6", "mean": 0.2, "tensor": [[-0.24, 0.01, 0.04], [-0.04, -0.38, 0.51], [-0.19, 0.59, 1.23]]}, {"site": "H1", "mean": 0.1, "tensor": [[0.14, -0.02, 0], [-0.02, 0.14, 0], [-0.05, 0.02, 0.01]]}, {"site": "H2", "mean": 0.09, "tensor": [[0.14, 0.02, 0.02], [0, 0.14, 0.02], [0.09, 0.04, 0]]}, {"site": "H3", "mean": 0.08, "tensor": [[0.12, 0, 0.06], [-0.02, 0.1, -0.09], [0.08, -0.13, 0.04]]}, {"site": "H4", "mean": 0.08, "tensor": [[0.11, -0.03, -0.06], [0, 0.09, -0.1], [-0.09, -0.12, 0.03]]}, {"site": "Se1", "mean": -1.78, "tensor": [[-2.14, -0.13, 0], [-0.13, -1.91, 0.15], [0.1, -0.2, -1.3]]}, {"site": "Se2", "mean": -1.82, "tensor": [[-2.15, 0.04, -0.09], [0.08, -1.87, 0.18], [-0.03, -0.11, -1.43]]}]}, "ground_state": {"method": "r²SCAN", "program": "dft", "energy_above_hull_meV_per_atom": 188, "magnetic_order": "none"}, "notes_on_the_results": {"notes": ["Those differ slightly, which adds to the error of any difference between the runs, and can by itself fail a check.", "The field's first k-mesh was too coarse, so HSE06's response is from a finer one."]}, "run_times": {"this_property": ["HSE06 single point (28 atoms, 12 k-points): 32 s on 16 vCPUs (Intel Xeon).", "HSE06 DFPT permittivity and Born charges with their ground state (28 atoms, 12 k-points): 12 min on 32 vCPUs (Intel Xeon).", "r²SCAN DFPT permittivity and Born charges with their ground state (28 atoms, 12 k-points): 78 s on 16 vCPUs (Intel Xeon).", "r²SCAN DFPT permittivity and Born charges with their ground state (28 atoms, 36 k-points, further k-points of its own for the field's response): 2.2 min on 16 vCPUs (Intel Xeon).", "HSE06 DFPT permittivity and Born charges with their ground state (28 atoms, 48 k-points, further k-points of its own for the field's response): 9.2 min on 32 vCPUs (Intel Xeon).", "Together these used 12 vCPU-hours."]}}